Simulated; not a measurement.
{"material": "amorphous SiO₂ on SiGe", "family": "amorphous insulators on silicon, germanium and other cubic channels", "design": {"channel": "SiGe", "host": "Si", "guest": null, "share": 0.4, "nitrogen": 0}, "what": "band alignment of amorphous SiO₂ and SiGe(001), as the mean of 10 stacks", "method": "A stack is periodic, with two abrupt interfaces on SiGe(001), and has no native oxide, interlayer, hydrogen or fixed charge. The insulator has just enough extra anions to take the electrons of the faces' cut bonds. The channel is an unstrained, ordered cell of eight atoms, and not a random alloy. The insulator was melted and quenched between the faces by the learned potential PET-MAD, with every mass set to 25 u, under restraints that keep the channel whole, its back bonds free of anions, the anions apart and the film unpolarised. Then r²SCAN relaxed it for up to about eight steps at one k-point, with the channel's inner planes held, and lined up the two sides by the potentials at their atoms. The insulator's edges are medians over 6 cells of the glass alone, which PET-MAD quenched and r²SCAN relaxed. They are from PBE0 with 1/ε∞ of exact exchange, in one snapshot of PET-MAD's zero-point and 300 K vibrations. The channel's edges are HSE06's at r²SCAN's lattice, with the valence edge raised as spin–orbit coupling raises r²SCAN's. The code is our DFT code, but for the channel's lattice and spin–orbit shift and the glass's ε∞, which are VASP's. The optical permittivity is from r²SCAN in VASP.", "check_against_measurements": {"summary": "This method failed its check, against internal photoemission from one group on 12 channels and photoemission from seven groups on silicon. Between channels, a change in the insulator's conduction edge over the channel's valence edge was 0.68 eV off (root mean square), where 0.5 was allowed and predicting no change gives 0.70. A change of insulator was 0.69 eV off for electrons, against 0.64, and 0.87 for holes, against 0.92. Without silica, both were about twice as far off as predicting no change. Against internal photoemission, the conduction edges of insulators other than silica lay 0.5 eV too low on silicon, on average, and 0.5 eV too high on germanium. Barriers for holes were 0.7 eV too high on average, and Al₂O₃'s and HfO₂'s on silicon 0.9 to 2.3 eV too high. Nine of the alloy channels weren't compared, SiGe among them. The channel's gap, which the barrier for electrons subtracts, is unchecked, as are the density, the permittivity and the bonds.", "properties": {}}, "caveats": ["The potential feels no long-range field, and it sets where the ions near the interface end up, and so the interface's dipole. Melting eight pairs again in r²SCAN moved their mean barriers by up to 0.7 eV, and the standard errors leave that out.", "A stack has a gap if r²SCAN gives it over 0.3 eV at its one k-point. The others are averaged in, and the mean is unsound if they are the majority.", "By our own rule, a cell is partly crystallised if its cations' strongest Bragg peak is over half a perfect crystal's. Glassy ones have 0.15 to 0.4 of it, and some lie between.", "The hybrid's gaps of these glasses can miss those of real films by about 2 eV either way. Silica's is 9.9 eV against a measured 8.9 (Afanas'ev and Stesmans, 2000)."], "percent_of_stacks_with_a_gap": 80.0, "channel_gap_ev": 0.881, "values": {"electron_barrier_ev": 3.876, "hole_barrier_ev": 5.073, "insulator_gap_ev": 9.83, "density_g_cm3": 2.308, "optical_permittivity": 2.179}, "standard_errors_of_sampling": {"electron_barrier_ev": 0.18, "hole_barrier_ev": 0.162, "insulator_gap_ev": 0.192, "density_g_cm3": 0.033, "optical_permittivity": 0.02}, "standard_deviation_between_stacks_ev": 0.373, "with_the_glass_edges_from": {"r2scan": {"electron_barrier_ev": 2.673, "hole_barrier_ev": 2.585}, "hse06": {"electron_barrier_ev": 2.904, "hole_barrier_ev": 3.475}, "dielectric_dependent_pbe0_at_rest": {"electron_barrier_ev": 3.995, "hole_barrier_ev": 5.33}}, "partly_crystallised_but_counted_with_the_rest": {"stacks": "0 of 10", "cells_of_the_glass": "0 of 6"}, "definitions": "The barrier for holes is the channel's valence edge less the insulator's, and that for electrons is the insulator's conduction edge less the channel's. By our own rule, the glass's valence edge passes over one filled level for every 20 anions, which in oxides usually puts it 0.2 to 0.7 eV under the highest, and with nitrogen can put it further. Its conduction edge passes over up to as many empty levels that are spread over fewer than ten atoms.", "run_times": ["r²SCAN and HSE06 on the channel's crystal in our DFT code (8 atoms): 40 s on 16 vCPUs (AMD EPYC).", "melt, quench and vibrations of the glass with PET-MAD, 6 runs (117 atoms): 2,438 to 2,602 s each on 4 vCPUs (AMD EPYC).", "r²SCAN relaxation of the glass in our DFT code, 6 runs (117 atoms): 114 to 294 s each on 16 vCPUs (AMD EPYC, Intel Xeon).", "levels of the glass in our DFT code, once with HSE06 and twice with dielectric-dependent PBE0, 6 runs (117 atoms): 205 to 374 s each on 16 vCPUs (AMD EPYC, Intel Xeon).", "melt and quench of the insulator on the channel with PET-MAD, 10 runs (239 atoms): 703 to 1,711 s each on 16 vCPUs (AMD EPYC, Intel Xeon).", "r²SCAN relaxation of the stack in our DFT code, 10 runs (239 atoms): 153 to 458 s each on 16 vCPUs (AMD EPYC, Intel Xeon)."]}